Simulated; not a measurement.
{"formula": "Co3Ga2Ge", "space_group": "Cmmm", "property": "magnetocrystalline anisotropy and orbital moments", "method": {"name": "r²SCAN with spin–orbit coupling, in the projected form, by second variation, summed by tetrahedra", "program": "dft", "known_error": "On 20 ferromagnetic metals in our tests, given their measured structures and orders, it had the measured easy direction for 16 and the anisotropy constant within a factor of two for 10, but another order can reverse its sign. r²SCAN has no unique form for spins that can tilt. On 60 random magnets with small cells, in the DFT code but with smearing, older PAW data and coarser k-meshes, the spin–orbit part in its multicollinear form, which we trust less, differed from the projected form's by a median of 21%, and had the other sign for 6. In the projected form, second variation came within 10% of self-consistent runs for 56 of the 58 of those that had both."}, "notes": ["The anisotropy is for 0 K, and includes the dipolar energy. We haven't tested the orbital moments against measurements.", "An element's sites are numbered as they come in the structure.", "The remaining notes are on the crystal's structure and ground state.", "r²SCAN puts the magnetic metals Cr, Fe and Co too low in energy beside many of their compounds, so one that has been made can seem unstable, most of all where that element is among its competing phases.", "r²SCAN can give a metal moments that are too large, or that the real one lacks, and can choose the wrong order."], "caution": "Some of these results are doubtful; see the notes after them.", "values": {"anisotropy_constant_MJ_per_m3": 0.007, "anisotropy_energy_meV_per_magnetic_atom": 0.001, "easy_axis": "b", "hard_axis": "a", "direction_is_clear_of_the_k_point_error": false, "spin_magnetisation_T": 0.31, "orbital_moments_μB": {"spins along b": {"Co1": 0.021, "Co2": 0.024}, "spins along c": {"Co1": 0.022, "Co2": 0.023}}}, "structure": {"cell": {"a": 4.045, "b": 12.151, "c": 2.857}, "sites": [["Co", "2a", 0, 0, 0], ["Co", "4i", 0, 0.3396, 0], ["Ga", "4j", 0, 0.1706, 0.5], ["Ge", "2c", 0.5, 0, 0.5]], "relaxed_in": "r²SCAN", "starting_structure": "a calculated one from the Alexandria database"}, "ground_state": {"method": "r²SCAN", "program": "dft", "energy_above_hull_meV_per_atom": 56, "magnetic_order": "ferromagnetic"}, "notes_on_the_results": {"notes": ["Spin–orbit coupling is added to the collinear state by second variation. In r²SCAN the spin moments within atomic spheres are Co1 0.74, Co2 0.74 μB.", "The easiest direction comes out as b. Spins along c cost 0.0010 meV per magnetic atom more, and along a, the hardest, 0.0019. The barrier between the first two is K = 0.0070 MJ/m³, to within about 0.0229 from the k-points and how they are summed. K is too near its error, so which direction is easier isn't settled.", "In meV per magnetic atom, the energy along c less that along b is made of −0.0009 from spin–orbit coupling in second variation with smearing, +0.0019 from removing the smearing and +0.0000 from the dipolar fields between the atoms (without a sample's shape). Half the change in each element's spin–orbit energy is Co −0.0009, Ga −0.0011, Ge +0.0011. That splits what two elements cause together equally between them, and would add up to the first part if second order were exact. The shares leave out what removing the smearing adds, so they are at best a rough guide to which element causes the anisotropy.", "Orbital moments are means over a site's atoms, projected on orthogonalised (Löwdin) atomic orbitals, in second variation, and positive where parallel to the atom's spin.", "The anisotropy field 2|K|/M would be 0.056 T and the hardness 0.30, but no field, magnetic hardness or energy product is given as a value, since K's sign isn't settled.", "The dipolar part is summed over the spin density of the run without spin–orbit coupling. It leaves out each atom's field on itself, taking an atom to be all the points that lie nearest to it.", "In its projected form, r²SCAN sees the spin density only along the direction that is being tested, so a tilt of the spins away from that direction has no exchange field.", "The finest k-mesh has 13,122 points. The directions' energies are summed on it by tetrahedra, which have no smearing but converge more slowly with the k-mesh. The density, the spin and orbital moments and the elements' shares have a Gaussian smearing of 0.1 eV. The PAW data and the cutoff, of 561 eV, are the defaults of the DFT code."]}, "run_times": {"this_property": ["r²SCAN single point (6 atoms, 486 k-points, spin-polarised): 32 s on 4 vCPUs (Intel Xeon).", "NumPy and SciPy, dipolar sum over the spin density: 4 s on 4 vCPUs (Intel Xeon).", "r²SCAN single point with force-theorem magnetic anisotropy, continued from the converged state, 2 runs (6 atoms, 486 k-points, spin-polarised): 4.2 min (3,888-point k-mesh for the non-self-consistent bands) and 8.8 min (13,122-point k-mesh for the non-self-consistent bands) on 4 vCPUs (Intel Xeon).", "Together these used 54 vCPU-minutes."]}}